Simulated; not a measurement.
{"formula": "Ca2GeO4", "space_group": "I4/mmm", "property": "point defect", "of": {"defect": "Cl on O's site", "site": ["O", "4e", 0, 0, 0.1614]}, "method": {"name": "r²SCAN supercell at one k-point, searched from several starting structures in PBEsol, corrected for its size, and set against HSE06's band edges", "program": "VASP 6.6.1, with our DFT code for the band edges and the permittivity, and pydefect 0.10.1 for the correction"}, "notes": ["Charges from +1 to −1 were calculated, in a supercell of 63 atoms whose images lie 9.8 Å apart. There, at one mean-value k-point, away from Γ, VASP relaxed twelve defect structures with PBEsol, and then, with r²SCAN, the best at each charge that the defect held. A relaxation stops, often at its first step in the second functional, once it is predicted to gain under 4 meV more in the first or 8 meV in the second, and that gain is counted. One that runs out of steps may have up to 50 meV left. The size correction (after Kumagai and Oba) uses a static permittivity of 12 to 25 by axis. Of two sites it is on the one that is lowest at a charge of +1, by 1.77 eV in PBEsol. Its other charges were started only there, and on another site its levels may differ.", "Only the nearest neighbours are listed, so longer bonds may be left out.", "The remaining notes are on the crystal's structure and ground state.", "A real form can lie above another if it is made at high pressure or temperature. DFT can also misrank two forms, as r²SCAN puts rutile above anatase, and hcp Co above bcc.", "The gap in r²SCAN is typically 20 to 30% too narrow, by our tests."], "caution": "Some of these results are doubtful; see the notes after them.", "values": {"stable_charges": null, "transition_levels": null, "formation_energy_with_fermi_level_at_valence_band_top_eV": null, "formation_energy_with_fermi_level_in_mid_gap_eV": null}, "structure": {"cell": {"a": 3.73, "c": 11.706}, "sites": [["Ca", "4e", 0, 0, 0.3543], ["Ge", "2a", 0, 0, 0], ["O", "4c", 0, 0.5, 0], ["O", "4e", 0, 0, 0.1614]], "relaxed_in": "r²SCAN", "starting_structure": "a calculated one from the Materials Project"}, "ground_state": {"method": "r²SCAN", "program": "our DFT code", "energy_above_hull_meV_per_atom": 99, "magnetic_order": "none"}, "notes_on_the_results": {"notes": ["The band edges are HSE06's, by our DFT code, 5.1 eV apart. Aligned by the mean electrostatic potential, HSE06's valence-band top lies 0.77 eV below r²SCAN's, and its conduction-band bottom 0.31 eV above r²SCAN's, whose gap is 4.01 eV with the supercell's settings. Unless it is said below, a deep level stays put while those edges move, so its depth changes by that edge's shift.", "The defect's levels aren't settled, since at a charge of −1 the whole cell rearranged. Started from the same rearrangement, the perfect supercell gains nothing that matters in PBEsol, so the rearrangement is the defect's own, and reaches too far for this cell.", "The study goes on without counting those runs of the defect, so none of the numbers below is settled. As the Fermi level rises through the gap, the defect's charge goes from +1 to −1. (+1/−1) lies 4.70 eV above the valence-band top and 0.39 eV below the conduction-band bottom. It takes more than one electron at once, and there the charge 0 lies 0.26 eV higher. But the electron at 0 is taken to move with the conduction-band bottom, and those at −1 aren't, in much the same structure, so a negative U isn't shown. But one of the defect's orbitals is on the border between those that move with their band edge and those that don't, which leaves its donor level (between 0.13 and 0.43 eV below the conduction-band bottom), its acceptor level (between 4.70 and 5.05 eV above the valence-band top) and its deepest level (between 0.13 and 0.43 eV from the nearer band edge) unsettled.", "At a charge of +1, it has 5 Ca at 2.37 to 2.79 Å, 1 Ge at 2.40 Å and 4 O at 2.83 Å, where O had 1 Ge at 1.89 Å, 5 Ca at 2.26 to 2.64 Å and 4 O at 2.65 Å. At a charge of −1, it has 5 Ca at 2.43 to 2.81 Å, 1 Ge at 2.56 Å and 1 O at 2.89 Å, where O had 1 Ge at 1.89 Å, 5 Ca at 2.26 to 2.64 Å and 1 O at 2.65 Å, and lies 0.3 Å off the site.", "Formation energy, not settled: 1.92 eV with the Fermi level in mid-gap (−0.62 eV at the valence-band top and 3.69 eV at the conduction-band bottom), under the conditions of growth that favour the defect most, with chemical potentials, counted from the elements at 0 K, of −2.62 eV for Cl and −3.26 eV for O, in equilibrium with elemental Ge, solid CaO from the Materials Project, solid Ca₅Ge₃O₁₁ from the Materials Project and solid Ca₃GeO₄Cl₂ from the Materials Project. Where the energy is below zero, the defect would form until it had moved the Fermi level. These energies put the crystal 66 meV per atom above its competing phases of other formulas, so it is taken as level with them, which narrows the chemical potentials' range or fixes them.", "At a charge of −1 the defect can capture a hole from the valence-band top, which frees 4.44 eV. Its luminescence isn't settled, since its level (0/−1) turns on whether one of its orbitals moves with a band edge, which is in doubt, so these numbers are only for information. The atoms then move, by 2.3 amu^½ Å in mass-weighted distance, and give 0.56 eV to phonons, so the emission peaks at 3.88 eV. Of that relaxation, 0.33 eV is the correction for the cell's size, mostly for the ions' polarisation beyond it. The motion and its forces are only those within the cell. By the forces that set off that motion, the phonons' mean energy is 55 meV, and so the Huang–Rhys factor is 10. That makes the band 0.41 eV wide at half its height in the cold, and 0.47 eV at 300 K. The two states' parabolas cross 6.7 eV up, which is the classical barrier to capture without light. Any error in HSE06's gap passes into these energies. This capture is at the level (0/−1), 4.44 eV above the valence-band top and 0.64 eV below the conduction-band bottom. That isn't among the levels above, since the state at a charge of 0 misses being stable by 0.26 eV where it comes nearest. In that state, with one unpaired electron, it has 5 Ca at 2.42 to 2.83 Å, 1 Ge at 2.47 Å and 3 O at 2.85 to 2.91 Å, where O had 1 Ge at 1.89 Å, 5 Ca at 2.26 to 2.64 Å and 3 O at 2.65 Å.", "At a charge of −1 at least one starting structure didn't settle, or rearranged the whole cell, and is left out.", "These further numbers aren't settled. Another state at a charge of −1 isn't counted, since the whole cell rearranged. If it is counted, then by r²SCAN's own states, at +1, 0 and −1, (+1/−1) lies 0.68 eV below the conduction-band bottom.", "The remaining notes are on the crystal's structure and ground state.", "The crystal lies 99 meV per atom above another structure of this formula, a measured one (COD 2104154) in space group Pnma."], "on_the_method": {"known_error": "Twenty donors' levels were 0.15 eV from measured ones on average, but the seven deeper than 0.1 eV were 0.4 off and the worst 1.4; formation energies were 0.5 eV off for Schottky and Frenkel pairs, nearly all in halides, and a like calculation of neutral oxygen vacancies was 0.8 eV off."}}, "run_times": {"this_property": ["Our DFT code, r²SCAN single point (7 atoms, 100 k-points): 5 s on 4 vCPUs (AMD EPYC).", "Our DFT code, HSE06 single point with band energies (7 atoms, 75 k-points, bands at 3 k-points): 16 s on 16 vCPUs (AMD EPYC).", "Our DFT code, r²SCAN single point with band energies (7 atoms, 243 k-points, bands at 4 k-points): 4 s on 4 vCPUs (AMD EPYC).", "Our DFT code, r²SCAN DFPT Γ-point phonons, permittivity and Born charges with their ground state (7 atoms, 100 k-points, further k-points of its own for the field's response): 20 s on 4 vCPUs (AMD EPYC).", "pydefect, finite-size charge corrections, 15 runs: 2 to 3 s each on 4 vCPUs (AMD EPYC), summing to 40 s.", "Its runs, timed or not, include those on the perfect crystal, and any on an element, but not those behind its hull of competing phases."]}}